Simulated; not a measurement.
{"property": "adsorption energy", "adsorbate": "ZnEt2", "adsorbate_name": "diethylzinc", "adsorbate_formula": "C4H10Zn", "surface": "bare amorphous InGaZnO₄", "series": ["Adsorption of compounds of Zn on bare amorphous InGaZnO₄, changing the ligands"], "definition": "The energy of the slab with one adsorbate, less those of the relaxed clean slab and the free adsorbate, so that a negative one means binding. It has no zero-point, thermal or spin–orbit term.", "method": "Plane-wave PAW DFT, with a dipole correction and Gaussian smearing of 0.01 eV, extrapolated to none. r²SCAN+rVV10 relaxed the slabs at a cutoff of 570 eV with the Γ point. rev-vdW-DF2, RPBE-D3, HSE06-D3 and ωB97M-V are self-consistent single points on those structures, at 510 eV (570 for ωB97M-V). D3 is the dftd3 library's, with zero damping for RPBE and Becke–Johnson damping for HSE06. The free adsorbate is in a box, at Γ, relaxed from a conformer that the learned potential OrbMol chose. The DFT code's cutoffs are the middle of a smooth edge, and its single points have its search for lower electronic states. The slab's runs have no spin, and that with the adsorbate was tested for a magnetic state.", "slab": "The slab was cut from a glass that the learned potential PET-MAD-S 1.6 quenched from the melt, and that r²SCAN+rVV10 relaxed to zero stress. Its lower part is held, and carries three split water molecules. That potential placed the water, and annealed the slab, and r²SCAN+rVV10 then chose among several forms. Its cell has 51 O, 12 Zn, 12 In, 12 Ga and 6 H, and one adsorbate on one side, which is 0.86 per nm².", "search": "The learned potential PET-MAD with D3 and another learned potential proposed poses from 240 starts and 48 further moves. DFT took a few steps in 13 trials, and went on to relax 4. The search was for the whole molecule, and didn't look for its reactions, whose products may lie much lower. Starts were put in contact, so a barrier may lie between the gas and a structure here.", "known_errors": "Against 25 measured energies of small molecules on bare MgO, TiO₂ and ZnO, r²SCAN+rVV10 passed our check. It missed them by 0.12 eV on average (20% of their mean), always binding too strongly, and changes between like cases by 0.08 eV (23%). The other methods' errors in the energies were 9% in rev-vdW-DF2, 17% in RPBE-D3, 24% in HSE06-D3 and 19% in ωB97M-V. None of those adsorbates had Zn, so this case counts as unchecked. In 76 adsorptions of molecules on silicon and, less often, its oxide and nitride, mostly weak ones, the mean differences from our values corrected to CCSD(T) were 8% (0.05 eV) for r²SCAN+rVV10, 10% for rev-vdW-DF2, 12% for ωB97M-V, 15% for RPBE-D3 and 17% for HSE06-D3. In 70 random cases, two searches that were at least as thorough as this one differed by over 0.05 eV in five (by up to 1.2 eV, or about 50%), and in a sixth only one of them found a minimum with the molecule whole. So a lower structure is missed in a few per cent or more. In 25 cases, 1.3 to 2 times the area moved the energy by 0.02 eV on average (1%), and 0.19 at most. In 27 cases on nine crystalline faces, a slab half as thick again moved it by 0.01 eV on average (1%) and 0.08 at most, but on rutile TiO₂(110) the thickness moved it by up to 0.3 eV (12%). ", "notes": ["This is one patch of 1.2 nm² of one glass, whose sites differ from each other and from other patches'."], "adsorption_energy_eV": {"r²SCAN+rVV10": -1.75, "rev-vdW-DF2": -1.31, "RPBE-D3": -1.34, "HSE06-D3": -1.66, "ωB97M-V": -1.65}, "agreement": "The 5 functionals agree on the sign. They span 0.44 eV, or 25% of r²SCAN+rVV10's value.", "lower_product_from_another_start": {"about": "So in r²SCAN+rVV10 the whole adsorbate is at best metastable. The barrier to this wasn't calculated and may be high, and other products may lie lower.", "binding": "It is split into C2H5Zn (bonded to the surface's O) and C2H5 (bonded to the surface's In). Within the adsorbate 1 Zn–C bond opened. Within the slab 1 In–O bond opened and 1 Zn–O bond formed.", "energy_from_the_same_zero_eV": {"r²SCAN+rVV10": -2.83, "rev-vdW-DF2": -2.41, "RPBE-D3": -2.44, "HSE06-D3": -2.79, "ωB97M-V": -2.77}}, "log10_of_the_desorption_rate_per_s": {"about": "Only an estimate, which takes the binding energy for the barrier. Its prefactor of 1e16 per second is assumed, and could be off by two or three powers of ten. Each 0.1 eV of error in the energy is about another, and r²SCAN+rVV10 mostly binds too strongly, so the true rate is probably higher, and may lie outside the range. A reaction may come first.", "150 °C": {"r²SCAN+rVV10": -5, "range_over_the_functionals": [-5, 0]}, "300 °C": {"r²SCAN+rVV10": 1, "range_over_the_functionals": [1, 4]}}, "in_r²SCAN+rVV10": {"geometry": {"about": "A bond here is a distance within 0.4 Å of the sum of two covalent radii, or 0.3 Å with H.", "binding": "1 of its C is bonded to 1 Zn of the surface; its Zn is bonded to 1 O and 1 Zn of the surface.", "bonds_to_the_surface": {"adsorbate C (which had bonds to 1 C, 2 H and 1 Zn) to surface Zn (which had bonds to 3 O)": {"ang": [2.13], "bond_index_ICOBI": [0.33]}, "adsorbate Zn (which had bonds to 2 C) to surface Zn (which had bonds to 3 O)": {"ang": [2.6], "bond_index_ICOBI": [0.04]}, "adsorbate Zn (which had bonds to 2 C) to surface O (which had bonds to 2 Ga)": {"ang": [2.08], "bond_index_ICOBI": [0.13]}}, "height_of_its_lowest_C_over_the_outermost_O_ang": 0.02, "its_most_changed_bonds_free_and_adsorbed_ang": {"Zn–C": [[1.93, 2.109], [1.93, 1.952]], "C–H": [[1.096, 1.109], [1.092, 1.098], [1.096, 1.102], [1.092, 1.097]]}, "angles_free_and_adsorbed_deg": {"at its bonded Zn": [[179.8], [143.4]]}, "largest_move_in_the_slab_but_for_H_ang": {"Zn": 0.52}, "shortest_distance_to_its_periodic_images_ang": 4.02}, "parts_of_the_energy_eV": {"straining_the_slab": 0.65, "straining_the_adsorbate": 1.14, "between_its_periodic_images_without_the_slab": -0.02, "joining_the_two_in_those_shapes": -3.52}, "rVV10's_term_within_the_whole_eV": -0.47, "bader_charges_e": {"net_on_the_adsorbate's_atoms": 0.19, "at_its_closest_bonds_before_and_after": {"adsorbate C (which had bonds to 1 C, 2 H and 1 Zn)": [-0.31, -0.43], "surface Zn (which had bonds to 3 O)": [1.28, 1.2], "adsorbate Zn (which had bonds to 2 C)": [0.78, 0.92], "surface O (which had bonds to 2 Ga)": [-1.22, -1.27]}}, "dipole_of_the_free_adsorbate_debye": 0.04, "shift_of_the_vacuum_level_on_adsorption_eV": -0.69, "other_relaxed_structures": [{"binding": "Its Zn is bonded to 2 O of the surface.", "closest_bonds": ["adsorbate Zn (which had bonds to 2 C) to surface O (which had bonds to 1 Ga and 1 In), 2.10 Å", "adsorbate Zn (which had bonds to 2 C) to surface O (which had bonds to 1 Ga, 1 In and 1 Zn), 2.27 Å"], "energy_from_the_same_zero_eV": -1.57}], "structure": {"about": "In Å, from the slab's nearest atom, with z along the outward normal.", "cell_ang": [[10.829, 0.0, 0.0], [0.318, 10.751, 0.0], [0.0, 0.0, 35.0]], "adsorbate": ["Zn 0.31 1.87 0.87", "C -2.55 2.13 0.41", "C -1.45 2.53 1.40", "H -3.55 2.44 0.75", "H -2.40 2.61 -0.57", "H -2.61 1.04 0.27", "H -1.69 2.13 2.39", "H -1.42 3.62 1.50", "C 2.62 3.60 1.71", "C 2.37 2.30 0.93", "H 1.73 3.91 2.27", "H 3.43 3.48 2.44", "H 2.89 4.42 1.05", "H 3.30 1.97 0.44", "H 2.23 1.45 1.63"], "nearest_atoms_of_the_slab": ["O 0.00 0.00 0.00", "Zn 1.80 2.76 -1.07", "O 4.04 6.48 0.39", "O 3.07 1.46 -2.14", "Zn 4.04 -0.05 -1.21", "O -0.01 2.52 -1.87", "O 2.09 4.58 -1.59", "Ga -0.54 0.81 -1.61", "O -5.08 0.61 -1.32", "Zn 5.10 2.28 -1.99", "O -2.91 4.30 -3.11", "Zn -3.72 0.38 -2.65", "O -1.83 0.23 -2.78", "O 2.87 -1.26 -0.47", "In -0.83 3.85 -3.34", "In 5.50 5.71 -0.77", "O -3.38 5.94 -0.55", "O 4.90 4.12 -1.94", "Ga -2.59 5.90 -2.14", "Ga 1.05 -1.26 -0.89", "O -0.74 5.54 -2.05", "Ga 3.47 7.68 -0.80", "Ga 1.00 6.03 -1.93"]}}, "orbital_levels_from_the_vacuum_eV": {"about": "A thin slab's edges differ from a thick crystal's, and may be those of either face. An empty level within 1.2 eV of the vacuum is left out.", "r²SCAN+rVV10": {"clean_slab_over_the_whole_zone": {"highest_filled": -7.22, "lowest_empty": -5.28}, "free_adsorbate": {"highest_filled": -5.64}, "with_the_adsorbate_on_the_mesh": {"highest_filled": -6.18, "lowest_empty": -4.56, "shares_of_those_on_the_adsorbate": [0.87, 0.02]}}, "HSE06": {"clean_slab_over_the_whole_zone": {"highest_filled": -8.01, "lowest_empty": -4.99}, "free_adsorbate": {"highest_filled": -6.17}, "with_the_adsorbate_on_the_mesh": {"highest_filled": -6.7, "lowest_empty": -4.29, "shares_of_those_on_the_adsorbate": [0.9, 0.02]}}}, "runs_below": "They are those on the slab with its adsorbate, and any that ran out of memory. The references' had like inputs, and are left out with their warnings. The first steps were stopped after six on purpose, which the DFT code can call a failure.", "run_times": ["run in the DFT code that needed more memory: 34 s on 8 vCPUs (AMD EPYC).", "relaxations with a learned potential, and not DFT (108 atoms): 45 s on one shared H100.", "search for poses with the learned potential PET-MAD-S 1.6.0 and D3 (108 atoms): 1,299 s on 16 vCPUs (AMD EPYC).", "r²SCAN+rVV10 first steps from several poses in the DFT code, 4 runs (108 atoms): 220 to 450 s each on 8 vCPUs (AMD EPYC).", "r²SCAN+rVV10 relaxation, 4 runs (108 atoms): 75 to 257 s each on 8 vCPUs (AMD EPYC).", "r²SCAN+rVV10 single point, 3 runs (108 atoms): 165 to 217 s each on 8 vCPUs (AMD EPYC).", "rev-vdW-DF2 and RPBE single points, 2 runs (108 atoms): 64 to 66 s each on 8 vCPUs (AMD EPYC).", "HSE06 single point, 2 runs (108 atoms): 19 to 20 s each on one H200.", "ωB97M-V single point, 2 runs (108 atoms): 19 to 24 s each on one H200."]}